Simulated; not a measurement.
{"fragment": "cyclo[CH2CH2CHCHCH]", "formula": "C5H7", "face": "HfSi(210)", "about": "Part of a network of reactions for the thermal atomic layer deposition of HfSi on itself. The slab was cut from the crystal at rev-vdW-DF2's lattice (a = 6.878, b = 3.778, c = 5.234 Å), and is 6.0 Å thick, with its lowest 42% of atoms held and Si outermost. In rev-vdW-DF2 it had the lowest surface energy of 39 endings of 9 low-index faces that aren't polar, each in its smallest cell, at chemical potentials midway between those of the film's equilibria with its two neighbouring solids. In rev-vdW-DF2's tests of this slab with Cl, CO and an adatom, a finer k-mesh than the energies' moved an energy of adsorption by up to 0.004 eV (0.2%), a wider cell (where the site was the same) by 0.009 eV (0.5%), and more held layers by 0.07 eV (4.1%), where the percentages are of those energies' mean size.", "method": "Plane-wave PAW DFT. rev-vdW-DF2 made the structures and vibrations, from starts that learned potentials proposed, and r²SCAN+rVV10, optB88-vdW and RPBE are single points on those structures. optB88-vdW is close kin to rev-vdW-DF2, so their agreement shows little, and RPBE has no dispersion, so it binds large fragments too weakly. A star marks what is adsorbed. Each fragment is alone in its cell on a clean face, where a film that grows is crowded and rough. Energies are electronic, with no zero-point energy unless they say so. The slab is Hf24Si24, with its lowest 20 atoms held, in a cell of 1.07 nm² by 22.5 Å, with a dipole correction. Its k-mesh is 2×2 shifted for structures and 3×3 for energies, which are extrapolated from a Gaussian smearing of 0.2 eV. Each energy had a search for lower electronic states. rev-vdW-DF2's also tested for a magnet, and the other methods have spin only where it found one. Free molecules and solids were relaxed in rev-vdW-DF2 too, in cells and meshes of their own, and each method has one cutoff for them and the slab. Atoms count as bonded within 1.22 times the sum of their covalent radii plus 0.1 Å, and hollows of different stacking aren't told apart. Wavenumbers are with the slab held still, so by the reduced mass the stretch of a bond to one of its atoms is too low, by up to about half where that atom is much the lighter.", "search": "The learned potential PET-MAD relaxed 112 starts, which were made by docking it at random sites. It then tried 96 changes to the lowest. Another learned potential relaxed 144 more starts. DFT relaxed 5 of the proposed structures.", "known_errors": ["Against 9 binding energies of H, O and small molecules on Ru, Rh and Ir, derived from measurements, the mean absolute error was 0.33 eV (29% of the mean size) in rev-vdW-DF2, 0.49 (43%) in r²SCAN+rVV10, 0.33 (29%) in optB88-vdW and 0.29 (25%) in RPBE. In rev-vdW-DF2, all of them were too strong. RPBE's error is mostly that of NH₃ and two alkanes, which it binds too weakly or not at all. In rev-vdW-DF2, 7 differences between them of over 0.2 eV (0.61 on average) were 25% off, and 100% had the right sign. So rev-vdW-DF2 missed our pass mark (0.2 eV and 25%, with differences under 50% off and 85% right in sign). Trends between faces are barely tested. No measured case had a halogen, a precursor or a large ligand, or was on Mo or a compound.", "A random 75 early fragments were searched again, about three times as hard and from another seed. In rev-vdW-DF2 that found a state over 0.1 eV lower (3% of a mean formation energy) in 6 of them, by at most 0.8 eV. The larger ones among them had had about 50 to 65 starts on PET-MAD, where later ones have 112."], "first_starts_that_became_something_else_on_PET-MAD": {"[CH]1[CH]2[CH2][CH2][CH]12*": 1, "cyclo[CCHCH2CH2CH]* + H*": 1}, "formation_energy_eV": {"reaction": "5 CH4(g) → cyclo[CH2CH2CHCHCH]* + 6.5 H2(g)", "rev-vdW-DF2": 4.58, "r²SCAN+rVV10": 5.2, "optB88-vdW": 4.59, "RPBE": 6.25, "range": "1.67 eV, 32% of their mean size (0.62 eV without RPBE)", "signs": "agree"}, "in_rev-vdW-DF2": {"bonded": "C to 2 Hf; H to 1 Hf; C to 1 Hf; C to 1 Si", "bonds_to_the_slab_Å": {"C1–Hf(s)": [2.59, 2.63], "H2–Hf(s)": [2.31], "C3–Hf(s)": [2.39], "C11–Si(s)": [1.95]}, "own_bonds_Å": {"C1–C3": 1.42, "C3–C5": 1.53, "C5–C8": 1.55, "C1–C11": 1.51, "C8–C11": 1.54}, "bader_charge_e": -1.05, "bader_charges_e": {"C1": -0.33, "C3": -0.26, "C5": 0.04, "C8": 0.04, "C11": -0.56}, "work_function_eV": {"clean": 4.4, "with_it": 4.0}, "d_band_centre_of_the_bonded_atoms_when_clean_eV": 1.42, "largest_move_of_a_slab_atom_Å": 0.25, "poses_and_their_eV_above_it_on_the_structures_mesh": [["C to 1 Hf (×2); C to 1 Si", 0.0], ["C to 2 Hf; H to 1 Hf; C to 1 Hf; C to 1 Si", 0.0], ["C to 1 Hf (×2); C to 2 Hf", 0.06], ["C to 1 Hf (×3)", 0.07], ["C to 1 Hf (×3)", 0.16]], "structure_Å": "C1 0.00 0.00 1.43; H2 -0.45 1.03 1.39; C3 -0.75 -1.09 1.95; H4 -1.83 -1.02 2.09; C5 0.12 -1.97 2.85; H6 0.27 -2.98 2.43; H7 -0.36 -2.12 3.83; C8 1.46 -1.20 2.97; H9 2.33 -1.87 2.96; H10 1.48 -0.64 3.92; C11 1.45 -0.19 1.81; H12 1.98 0.75 2.03; Hf(s) 0.08 1.32 -0.84; Hf(s) -0.55 -1.83 -0.31; Si(s) 2.07 -0.89 0.09"}, "run_times": ["a search for a fragment's poses with the learned potential PET-MAD (60 atoms): 347 s on 16 vCPUs (Intel Xeon).", "relaxations with a learned potential, and not DFT (60 atoms): 25 s on one shared H100.", "rev-vdW-DF2 relaxation of a slab, 6 runs (48 to 60 atoms): 60 to 214 s each on 16 vCPUs (AMD EPYC, Intel Xeon).", "rev-vdW-DF2 single point on a slab, with a search for lower electronic states, 4 runs (48 to 60 atoms): 25 to 248 s each on 16 vCPUs (AMD EPYC, Intel Xeon).", "r²SCAN+rVV10 single point on a slab, with a search for lower electronic states, 2 runs (48 to 60 atoms): 90 to 160 s each on 16 vCPUs (AMD EPYC, Intel Xeon).", "optB88-vdW single point on a slab, with a search for lower electronic states, 2 runs (48 to 60 atoms): 39 to 50 s each on 16 vCPUs (AMD EPYC, Intel Xeon).", "RPBE single point on a slab, with a search for lower electronic states, 2 runs (48 to 60 atoms): 24 to 28 s each on 16 vCPUs (AMD EPYC).", "rev-vdW-DF2 force constants of an adsorbate by finite differences in the DFT code, 2 runs (60 atoms): 342 to 645 s each on 16 vCPUs (AMD EPYC, Intel Xeon)."]}